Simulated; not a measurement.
{"formula": "UPuO4", "space_group": "R-3m", "property": "relaxed structure and formation energy", "method": {"name": "r²SCAN+U (U = 1 eV on uranium and 1 eV on Pu)", "program": "dft", "known_error": "On 18 oxides and halides of Np and Pu in our tests, each left out of the fit of its elements' energies, it missed measured formation enthalpies by 0.04 eV per atom on average, but, partly against estimated enthalpies, it put some halides 0.05 to 0.27 too low."}, "notes": ["A learned potential took the relaxation's first steps, and DFT finished it. No distortion of lower symmetry was looked for, except any that an order of spins or orbitals brings, so the crystal may be unstable against one.", "The values with spin–orbit coupling rest on a further run, with no atom moved and the spins started along c. All the others leave it out.", "The hull is built from a list of measured and predicted phases of these elements, in the same method. Most of those were relaxed by a learned potential and then loosely by DFT, which in a few left the potential's cell as it was.", "The energies of the metals with a U, and of O₂, F₂ and Cl₂, each have a shift that is fitted to measured formation enthalpies.", "The density takes Pu's mass number as 244.", "A label such as O1 counts that element's sites, in the structure's order.", "The formation energy is relative to uranium's fitted energy, Pu's fitted energy and O₂'s fitted energy.", "The moments on uranium and plutonium are the spins alone, without the orbital moment, which opposes the spin and is usually as large or larger. The real moments on uranium and plutonium, and their order, may be quite different, or they may vanish. With five 5f electrons plutonium's real moment is about 1 μB at most, and with six it is zero, so a larger spin here doesn't mean a larger real moment.", "Uranium and plutonium have no stable isotopes, so this crystal is radioactive.", "Its two gaps alone don't show whether spin–orbit coupling has inverted the bands.", "The formation energy isn't corrected for spin–orbit coupling.", "In our tests on UO₂, CeO₂ and CeF₃, the gap in r²SCAN+U was about 1 to 3 eV too narrow (against the measured gaps in Chen and Kaltsoyannis, J. Phys. Chem. C 126, 11426, 2022; Lukens et al., Chemical Science, 2023; and Itoh et al., Journal of Luminescence, 2009).", "With spin–orbit coupling a gap in r²SCAN+U is usually too narrow, unless the bands are inverted, so it needn't be nearer the real one than the gap without.", "r²SCAN+U can choose the wrong magnetic order, or give one to a crystal that really has none."], "caution": "Some of these results are doubtful; see the notes after them.", "values": {"formation_energy_eV_per_atom": -3.653, "energy_above_hull_meV_per_atom": 6, "band_gap_eV": 0.31, "gap_is_direct": false, "least_direct_gap_eV": 0.5, "density_g_per_cm3": 11.22, "volume_Å3_per_atom": 13.47, "magnetic_order": "ferromagnetic", "kind_of_order_is_decided_in_this_method": false, "net_moment_μB_per_formula_unit": 6.0, "band_gap_with_spin_orbit_eV": 0.1, "dimensions_of_bonding": 3, "is_polar": false, "nearest_neighbours_Å": {"U–O": 2.16, "Pu–O": 2.43}, "neighbours": {"U": "8 O (2 at 2.16 and 6 at 2.34 Å) [UO₈ cube]", "Pu": "8 O at 2.43 Å [PuO₈ cube]", "O1": "1 U at 2.16 Å and 3 Pu at 2.43 Å", "O2": "3 U at 2.34 Å and 1 Pu at 2.43 Å"}, "shortest_distances_of_other_pairs_Å": {"U–Pu": 3.8, "U–U": 3.9, "Pu–Pu": 3.9}, "lowest_mixture_of_other_formulas": [{"formula": "UPu3O8", "space_group": "Cmmm", "share_of_atoms": 0.667, "formation_energy_eV_per_atom": -3.639, "structure_is_by_analogy": true}, {"formula": "UO2", "space_group": "Cmce", "share_of_atoms": 0.333, "formation_energy_eV_per_atom": -3.696, "structure_is_from": "our own calculations"}], "energy_above_that_mixture_meV_per_atom": 5}, "structure": {"cell": {"a": 3.903, "c": 18.386}, "sites": [["U", "3a", 0, 0, 0], ["Pu", "3b", 0, 0, 0.5], ["O", "6c", 0, 0, 0.1175], ["O", "6c", 0, 0, 0.3676]], "relaxed_in": "r²SCAN+U (U = 1 eV on uranium and 1 eV on Pu)", "before_relaxation": {"source": "a calculated one from the Alexandria database", "space_group": "R-3m", "cell": {"a": 3.842, "c": 18.612}, "sites": [["U", "3a", 0, 0, 0], ["Pu", "3b", 0, 0, 0.5], ["O", "6c", 0, 0, 0.12], ["O", "6c", 0, 0, 0.3706]]}}, "notes_on_the_results": {"notes": ["A like structure relaxes to a lower minimum, which may have another magnetic order, so the kind of order isn't decided.", "Through its 8 O, U shares edges with 6 U and 6 Pu. Through its 8 O, Pu shares edges with 6 U and 6 Pu.", "The crystal lies 6 meV per atom above another structure of this formula, one from Alexandria in space group R-3m, which starts out like this one and relaxes to a lower minimum. That structure has a formation energy of −3.659 eV per atom and 13.4 Å³ per atom, and is listed with 6 atoms in its primitive cell. On its own mesh of k-points, that structure's gap is 0.4 eV in r²SCAN+U (a full calculation may find another magnetic order, and a gap that differs by about 1 eV).", "An order of the f orbitals strains the crystal by up to 1.3% and shifts atoms by up to 0.02 Å, which is averaged out in the structure that is given. Before that averaging, U has 8 O (2 at 2.16, 2 at 2.30 and 4 at 2.36 Å).", "Occupations of the f shells' natural orbitals, out of 1 for each spin, with U = 1 eV on Pu and 1 eV on uranium: U, majority 0.99, 0.32, 0.23, 0.13 × 2, 0.08, 0.07 and minority 0.19, 0.12, 0.09 × 2, 0.06, 0.05, 0.04; Pu, majority 0.99 × 2, 0.98, 0.96, 0.92, 0.12, 0.05 and minority 0.08, 0.03 × 2, 0.02 × 4. These 5f orbitals are found without spin–orbit coupling, which would mix them, so the real states are combinations of them.", "The electrons with a U may settle in several states, and this is the lowest that a search found in this cell. The orbitals with a U have less symmetry than the starting structure, and the atoms were free to follow. An order of f orbitals can distort a crystal far more here than it really does.", "The band gap is indirect, from the zone-boundary point k = (0, 0, 1.5) to the zone-boundary point k = (0.5, 0, 0.5). Both edges of the gap belong to the majority spin. The least direct gap within one spin lies at the zone-boundary point k = (0.5, 0, 0.5). Here k is in the reciprocal axes of the conventional cell."]}, "run_times": {"relaxation_and_ground_state": ["The learned potential PET-OMat, first guess at the structure, which DFT may not use (6 atoms): 8 s on 4 vCPUs (AMD EPYC).", "r²SCAN+U single point, 23 runs (spin-polarised): from 21 s (6 atoms, 64 k-points, light settings) to 6.7 min (6 atoms, 108 k-points) on 4 vCPUs (Intel Xeon), summing to 41 min.", "r²SCAN+U single point, 7 runs (spin-polarised): from 28 s (12 atoms, 96 k-points, light settings) to 5.2 min (12 atoms, 250 k-points) on 16 vCPUs, summing to 9.7 min.", "r²SCAN+U search for the lowest filling of the orbitals, 3 runs (6 atoms, spin-polarised, light settings): from 17 s (30 k-points) to 6.1 min (32 k-points) on 4 vCPUs (Intel Xeon), summing to 9.5 min.", "r²SCAN+U relaxation (6 atoms, 256 k-points, spin-polarised, 8 steps): 7.3 min on 4 vCPUs (Intel Xeon).", "r²SCAN+U relaxation, 4 runs (spin-polarised): from 31 s (6 atoms, 240 k-points, 5 steps) to 26 min (12 atoms, 128 k-points, 13 steps) on 16 vCPUs, summing to 33 min.", "r²SCAN+U relaxation, with its SCF unconverged (12 atoms, 128 k-points, spin-polarised): 84 s on 16 vCPUs (Intel Xeon).", "r²SCAN+U single point with band energies, 2 runs (6 atoms, 500 k-points, spin-polarised): 28 s (bands at 63 k-points) and 43 s (bands at 395 k-points) on 16 vCPUs (Intel Xeon).", "r²SCAN+U single point with band energies, 2 runs (6 atoms, spin-polarised): 62 s (160 k-points, bands at 18 k-points) and 3.1 min (500 k-points, bands at 41 k-points) on 4 vCPUs (Intel Xeon).", "r²SCAN+U+SOC single point with band energies, 2 runs (6 atoms, 160 k-points): 71 s (bands at 18 k-points) and 2.5 min (with a search for the band edges over many further k-points) on 16 vCPUs (Intel Xeon).", "Together these used 17 vCPU-hours."]}}